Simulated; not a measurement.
{"material": "amorphous SiO₂/largely crystalline HfO₂ with an oxide layer of 75% Tb and 25% Ti", "family": "dipole layers between amorphous silica and largely crystalline hafnia", "design": {"dopant": "Ti", "codopant": "Tb", "share": 75}, "added_cations_1e14_per_cm2": {"Tb": 5.44, "Ti": 1.81}, "method": "Learned potentials made this structure. NEP89 quenched the two films, and PET-MAD relaxed them, and then, with every mass set to 25 u, melted the middle of the stack at 5000 K, held it at 3200 K for 4.5 ps, cooled it to 1400 K in 9 ps and then to 100 K, and relaxed it. r²SCAN in our DFT code at 500 eV (PAW, Γ point, dipole correction) then relaxed it for up to 12 steps, towards 0.12 eV/Å. Atoms tagged 0 stayed where the potentials put them, and those tagged 2 moved as one body. The undoped stacks' and crystalline oxides' values were calculated beforehand in our DFT code, with the same PAW files. A threshold shift is the vacuum step of a blank, which is the same stack with a layer of HfO₂, less this stack's. The learned potential is poor for open 4f shells, so it melted Y in place of Tb, and only the DFT relaxation tells the two apart. There Tb is trivalent, with its 4f electrons held in the core, so their levels are left out of the gap.", "check_against_measurements": "This method missed its check: for six elements, differences between mean shifts were 0.32 V off, where 0.25 was allowed and predicting no change gives 0.44. That supports a large change's direction, and not its size. The other quantities are unchecked. No measured shift was compared for Tb. Measured with Ti alone, in other stacks: about +0.25 V for 1 nm of its oxide (Maeng et al., Applied Physics Letters 96, 082905, 2010).", "limits": "There is no silicon channel, gate metal or fixed charge, and the layer was put at the interface by hand. The potentials have no explicit long-range electrostatics. PET-MAD's energies favour large dipoles more than r²SCAN's do, so it probably exaggerates differences between layers. The slab's free faces can set its gap. The melt's height is fixed by an assumed volume for each oxide, which the added thickness mostly repeats.", "note": "This is one small glass. Its step scatters from glass to glass by 0.6 to 1.2 V, depending on the layer, so only the mean of many is a prediction. A state's shares are as our DFT code divides it among the atoms, and another division would give other shares.", "caution": "Some of these results are doubtful; see the notes after them.", "zero_of_the_shifts": "The blank only adds HfO₂ to HfO₂, which should shift nothing, yet its vacuum step lies 0.26 ± 0.05 V from that of the stack with no layer, for an unknown cause. So the zero of these shifts is unsure by about that much, and those from the blank were mostly more negative than the measured ones. This layer's mean shift is negative from the blank and positive from the stack with no layer, so the calculation doesn't show which way it moves a threshold.", "threshold_shift_of_all_cells_V": {"mean": -0.257, "standard_error": 0.068, "cells": 128, "mean_from_the_stack_with_no_layer": 0.008}, "r2SCAN": {"vacuum_step_hafnia_less_silica_eV": -1.897, "slab_gap_eV": 3.397, "highest_filled_state_shares": {"O": 0.96, "Si": 0.03, "Hf": 0.0, "Tb": 0.01, "Ti": 0.0}, "lowest_empty_state_shares": {"O": 0.22, "Si": 0.01, "Hf": 0.02, "Tb": 0.01, "Ti": 0.75}, "threshold_shift_V": 0.558, "largest_force_left_eV_per_angstrom": 0.106, "dopants": {"Tb": {"effective_coordination_number": 4.71, "oxygen_bond_angstrom": 2.267, "share_of_its_oxygens_on_Si": 0.31, "share_of_its_oxygens_on_Hf": 0.65}, "Ti": {"effective_coordination_number": 4.41, "oxygen_bond_angstrom": 1.876, "share_of_its_oxygens_on_Si": 0.25, "share_of_its_oxygens_on_Hf": 0.5}}, "Si_O_Si_bridges": 44, "oxygens_on_one_Si": 8, "O_O_bonds": 0}, "structure_from_the_learned_potentials": {"cell_angstrom": [10.5, 10.5, 30.0], "elements": "O Si O O O O Si O O O Si O O O Si O O Si O Si O Si O O O Si O Si Si O Si Si O O O O Si O O O O O Si O O O O O Si Si Si Si O O O O O O O O Si O O Si Si Si O O Si O Si O Hf O O O Hf Hf Hf O O O Hf Hf O O O Hf Hf O O Hf O O O O Hf O O Hf Hf Hf O O O O O O Hf O Hf O O O O O Hf O Hf Hf O Hf O Hf O O O O O O Hf O Hf O O O O O Hf Hf O O O O O Tb Tb O Tb O O O O Tb Tb O O Tb O O O Ti Ti O O", "tags": "101011110110010110111010100010111101110000100001001010100100000101101100222222211122122112121111122112221122211121212121212121212211221212111211111111111111111111111", "positions_angstrom": [[6.24, 3.3, 14.479], [9.276, 6.598, 9.209], [1.631, 10.052, 10.973], [2.996, 5.014, 5.492], [6.319, 1.662, 11.59], [7.41, 9.232, 12.834], [8.815, 5.111, 11.884], [9.937, 8.996, 12.081], [1.563, 6.036, 7.223], [8.686, 6.214, 10.664], [1.025, 9.168, 12.168], [9.256, 2.443, 7.776], [2.486, 1.594, 9.216], [10.346, 9.409, 15.89], [8.118, 1.306, 7.666], [8.591, 0.547, 11.292], [3.631, 6.664, 11.357], [5.619, 5.34, 8.763], [3.759, 1.024, 11.33], [2.832, 0.368, 10.22], [7.416, 4.346, 12.309], [3.418, 9.474, 7.746], [1.485, 2.88, 11.815], [8.483, 7.932, 8.691], [0.68, 1.448, 15.344], [4.455, 5.193, 6.195], [5.246, 6.572, 5.832], [1.819, 4.564, 6.559], [0.184, 0.027, 14.741], [4.248, 5.209, 7.853], [4.845, 1.737, 12.228], [0.738, 3.815, 10.719], [2.209, 5.344, 13.309], [9.692, 3.91, 11.227], [0.328, 7.123, 9.155], [6.338, 9.837, 10.536], [8.776, 10.026, 12.531], [1.429, 5.314, 10.817], [0.644, 3.569, 9.064], [4.739, 2.2, 7.909], [10.146, 8.079, 6.781], [4.772, 8.794, 7.17], [6.133, 8.895, 11.849], [6.522, 4.073, 8.244], [7.016, 1.912, 6.632], [3.622, 9.763, 9.349], [6.17, 6.789, 8.291], [4.78, 9.027, 12.669], [5.922, 2.996, 7.153], [5.887, 7.631, 6.917], [7.152, 0.732, 10.562], [8.675, 8.676, 7.265], [4.565, 1.135, 13.702], [8.685, 10.321, 7.314], [9.309, 0.269, 13.88], [0.257, 4.085, 6.456], [2.465, 3.141, 7.081], [6.22, 7.403, 11.267], [2.119, 8.528, 7.599], [7.323, 1.287, 9.08], [10.026, 3.853, 7.91], [3.101, 0.407, 7.013], [5.366, 3.873, 5.893], [5.166, 6.237, 11.529], [0.922, 7.451, 7.662], [6.011, 4.152, 13.098], [5.384, 5.655, 13.033], [9.201, 5.213, 8.31], [2.212, 6.178, 11.908], [5.434, 5.17, 10.336], [3.167, 1.871, 7.761], [7.318, 8.254, 6.427], [9.825, 2.582, 22.978], [8.47, 9.586, 24.439], [3.22, 6.082, 24.449], [8.47, 6.081, 24.44], [9.838, 6.081, 22.972], [7.168, 4.329, 24.078], [9.838, 9.583, 22.97], [9.766, 6.057, 20.938], [1.348, 9.991, 13.604], [9.759, 2.472, 20.807], [1.923, 7.832, 24.079], [7.175, 7.832, 24.07], [4.438, 9.349, 20.848], [8.412, 0.846, 22.488], [6.02, 2.584, 24.507], [0.613, 0.5, 19.921], [10.412, 7.809, 20.183], [3.162, 4.324, 22.498], [6.357, 0.302, 20.076], [1.915, 0.834, 24.086], [2.895, 10.048, 16.38], [5.905, 5.272, 17.967], [7.126, 5.625, 20.31], [1.931, 7.857, 15.185], [4.163, 6.094, 17.084], [0.768, 2.582, 24.508], [5.691, 4.33, 22.694], [4.936, 9.386, 17.362], [2.502, 1.325, 17.485], [4.586, 6.082, 22.976], [0.442, 4.33, 22.696], [6.03, 6.087, 24.498], [4.297, 0.657, 18.287], [9.112, 0.674, 18.79], [3.174, 7.834, 22.494], [5.69, 0.836, 22.694], [4.573, 2.583, 22.985], [1.593, 9.163, 20.317], [4.346, 0.858, 20.279], [4.661, 6.337, 20.732], [6.031, 9.581, 24.5], [3.46, 2.229, 15.835], [5.7, 7.834, 22.682], [4.754, 2.739, 20.793], [7.168, 0.835, 24.077], [10.019, 4.51, 18.655], [4.585, 9.584, 22.978], [1.642, 8.528, 16.995], [3.211, 2.585, 24.467], [3.106, 7.789, 20.365], [8.412, 4.323, 22.49], [8.802, 4.403, 20.263], [0.778, 6.086, 24.503], [5.536, 10.495, 15.801], [3.219, 9.585, 24.45], [1.032, 0.01, 18.032], [0.442, 0.836, 22.695], [3.16, 0.846, 22.499], [1.596, 4.907, 18.609], [1.628, 6.464, 19.993], [1.917, 4.329, 24.085], [8.462, 2.584, 24.458], [3.604, 4.733, 18.793], [0.452, 7.833, 22.685], [0.622, 4.173, 15.152], [8.425, 7.834, 22.485], [7.994, 1.256, 20.351], [5.444, 4.524, 19.866], [9.776, 9.76, 20.907], [0.778, 9.579, 24.501], [2.386, 1.412, 19.743], [8.212, 4.376, 16.265], [6.097, 2.533, 16.892], [2.058, 3.134, 13.907], [6.682, 7.8, 20.385], [1.442, 3.034, 17.736], [0.572, 6.205, 14.492], [8.554, 8.048, 19.514], [0.08, 7.953, 18.145], [1.539, 7.636, 12.346], [4.612, 7.847, 16.065], [3.678, 9.185, 14.434], [8.744, 9.234, 17.747], [9.503, 5.834, 13.136], [3.464, 8.111, 18.365], [9.982, 3.166, 16.604], [4.775, 4.981, 15.7], [6.566, 8.696, 18.15], [2.025, 6.111, 17.111], [6.452, 4.207, 16.373], [5.175, 1.777, 15.437], [4.701, 3.349, 12.43], [7.262, 3.079, 19.852]]}, "structure_after_r2SCAN": {"cell_angstrom": [10.5, 10.5, 30.0], "elements": "O Si O O O O Si O O O Si O O O Si O O Si O Si O Si O O O Si O Si Si O Si Si O O O O Si O O O O O Si O O O O O Si Si Si Si O O O O O O O O Si O O Si Si Si O O Si O Si O Hf O O O Hf Hf Hf O O O Hf Hf O O O Hf Hf O O Hf O O O O Hf O O Hf Hf Hf O O O O O O Hf O Hf O O O O O Hf O Hf Hf O Hf O Hf O O O O O O Hf O Hf O O O O O Hf Hf O O O O O Tb Tb O Tb O O O O Tb Tb O O Tb O O O Ti Ti O O", "tags": "101011110110010110111010100010111101110000100001001010100100000101101100222222211122122112121111122112221122211121212121212121212211221212111211111111111111111111111", "positions_angstrom": [[6.308, 3.445, 14.434], [9.276, 6.598, 9.209], [1.599, 10.114, 10.916], [2.996, 5.014, 5.492], [6.325, 1.68, 11.577], [7.457, 9.346, 12.875], [8.882, 5.177, 11.9], [9.96, 9.079, 12.153], [1.563, 6.036, 7.223], [8.723, 6.254, 10.675], [1.047, 9.27, 12.154], [9.256, 2.443, 7.776], [2.486, 1.594, 9.216], [10.519, 9.712, 15.873], [8.118, 1.306, 7.666], [8.634, 0.638, 11.299], [3.686, 6.801, 11.26], [5.619, 5.34, 8.763], [3.772, 1.026, 11.335], [2.848, 0.382, 10.212], [7.463, 4.426, 12.28], [3.418, 9.474, 7.746], [1.588, 2.976, 11.78], [8.483, 7.932, 8.691], [0.817, 1.704, 15.212], [4.455, 5.193, 6.195], [5.246, 6.572, 5.832], [1.819, 4.564, 6.559], [0.296, 0.272, 14.666], [4.248, 5.209, 7.853], [4.852, 1.77, 12.214], [0.797, 3.882, 10.701], [2.298, 5.486, 13.224], [9.77, 3.979, 11.26], [0.328, 7.123, 9.155], [6.447, 9.839, 10.52], [8.819, 10.148, 12.561], [1.492, 5.39, 10.751], [0.644, 3.569, 9.064], [4.739, 2.2, 7.909], [10.146, 8.079, 6.781], [4.772, 8.794, 7.17], [6.232, 8.932, 11.846], [6.522, 4.073, 8.244], [7.016, 1.912, 6.632], [3.622, 9.763, 9.349], [6.17, 6.789, 8.291], [4.847, 9.085, 12.591], [5.922, 2.996, 7.153], [5.887, 7.631, 6.917], [7.192, 0.764, 10.567], [8.675, 8.676, 7.265], [4.566, 1.223, 13.708], [8.685, 10.321, 7.314], [9.373, 0.444, 13.87], [0.257, 4.085, 6.456], [2.465, 3.141, 7.081], [6.342, 7.425, 11.304], [2.119, 8.528, 7.599], [7.323, 1.287, 9.08], [10.026, 3.853, 7.91], [3.101, 0.407, 7.013], [5.366, 3.873, 5.893], [5.204, 6.325, 11.49], [0.922, 7.451, 7.662], [6.042, 4.23, 13.021], [5.374, 5.708, 12.982], [9.201, 5.213, 8.31], [2.271, 6.296, 11.815], [5.448, 5.208, 10.338], [3.167, 1.871, 7.761], [7.318, 8.254, 6.427], [10.024, 3.086, 22.906], [8.669, 10.09, 24.367], [3.418, 6.586, 24.377], [8.669, 6.586, 24.368], [10.037, 6.585, 22.9], [7.367, 4.834, 24.006], [10.037, 10.088, 22.898], [9.957, 6.535, 20.863], [1.407, 10.164, 13.532], [9.98, 2.969, 20.739], [2.122, 8.336, 24.007], [7.374, 8.337, 23.998], [4.647, 9.82, 20.773], [8.61, 1.35, 22.416], [6.219, 3.088, 24.435], [0.851, 0.973, 19.847], [10.607, 8.285, 20.126], [3.361, 4.829, 22.426], [6.642, 0.716, 19.984], [2.114, 1.338, 24.014], [3.077, 10.346, 16.346], [6.086, 5.565, 17.879], [7.323, 6.11, 20.187], [2.055, 8.128, 15.12], [4.353, 6.388, 17.006], [0.966, 3.086, 24.436], [5.89, 4.834, 22.622], [5.104, 9.688, 17.28], [2.721, 1.649, 17.443], [4.784, 6.587, 22.904], [0.641, 4.834, 22.623], [6.229, 6.592, 24.426], [4.531, 0.984, 18.205], [9.336, 1.199, 18.644], [3.373, 8.339, 22.422], [5.888, 1.34, 22.622], [4.772, 3.088, 22.913], [1.785, 9.614, 20.282], [4.639, 1.298, 20.179], [4.854, 6.805, 20.676], [6.23, 10.085, 24.428], [3.617, 2.511, 15.772], [5.899, 8.338, 22.61], [4.984, 3.191, 20.73], [7.367, 1.339, 24.005], [10.211, 4.925, 18.575], [4.784, 10.088, 22.906], [1.807, 8.828, 16.925], [3.41, 3.089, 24.395], [3.291, 8.237, 20.292], [8.611, 4.828, 22.418], [8.987, 4.891, 20.178], [0.977, 6.59, 24.43], [5.773, 10.747, 15.73], [3.418, 10.09, 24.378], [1.217, 0.393, 17.985], [0.64, 1.341, 22.623], [3.359, 1.35, 22.427], [1.796, 5.281, 18.589], [1.828, 6.906, 19.926], [2.116, 4.834, 24.013], [8.661, 3.088, 24.386], [3.799, 5.12, 18.791], [0.651, 8.337, 22.613], [0.825, 4.415, 15.19], [8.624, 8.339, 22.413], [8.256, 1.717, 20.261], [5.64, 4.975, 19.827], [9.971, 10.31, 20.827], [0.976, 10.084, 24.429], [2.662, 1.785, 19.67], [8.343, 4.597, 16.221], [6.224, 2.777, 16.863], [2.187, 3.289, 13.87], [6.847, 8.305, 20.319], [1.645, 3.361, 17.747], [0.703, 6.402, 14.436], [8.756, 8.604, 19.51], [0.243, 8.343, 18.109], [1.57, 7.735, 12.292], [4.777, 8.128, 16.001], [3.797, 9.448, 14.364], [8.92, 9.673, 17.682], [9.566, 5.911, 13.147], [3.629, 8.491, 18.303], [10.159, 3.429, 16.645], [4.916, 5.233, 15.646], [6.722, 9.016, 18.099], [2.216, 6.448, 17.082], [6.587, 4.442, 16.324], [5.325, 1.999, 15.399], [4.731, 3.39, 12.404], [7.479, 3.53, 19.804]]}, "notes_on_the_results": {"known_limit": "Where our DFT code holds a lanthanide's 4f shell in the core, it uses pslibrary's PAW files with an added f projector. That projector was set by agreement with VASP, so a repeat in VASP isn't wholly independent. "}, "run_times": ["melt and quench of 2 cells with the learned potential PET-MAD, 64 runs (165 atoms): 2,053 to 5,616 s each on 4 vCPUs (AMD EPYC, Intel Xeon).", "r²SCAN relaxation in our DFT code, 128 runs (165 atoms): 130 to 933 s each on 16 vCPUs (AMD EPYC, Intel Xeon).", "HSE06 single point in our DFT code, 4 runs (165 atoms): 661 to 766 s each on 16 vCPUs (AMD EPYC)."]}